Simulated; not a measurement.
{"formula": "MnTiSe4", "space_group": "C2/m", "property": "band gap", "method": {"name": "HSE06, without phonons or spin–orbit coupling", "program": "dft", "known_error": "In our tests HSE06 left no gap in two magnets that are measured to have one of about 1 eV or more."}, "notes": ["The calculation keeps the crystal's symmetry, so it could miss a gap that needs orbitals or charges to order, or atoms to pair.", "The remaining notes are on the crystal's structure and ground state.", "Without a U, r²SCAN+rVV10 can turn an insulating sulfide or selenide with moments into a metal, as r²SCAN did GaV₄S₈ in our tests, though most such metals had no gap in HSE06 either.", "r²SCAN+rVV10 can give a metal moments that are too large, or that the real one lacks, and can choose the wrong order."], "structure": {"cell": {"a": 13.4, "b": 3.546, "c": 6.086, "beta": 116.4}, "sites": [["Mn", "2a", 0, 0, 0], ["Ti", "2d", 0, 0.5, 0.5], ["Se", "4i", 0.1245, 0, 0.4499], ["Se", "4i", 0.3774, 0, 0.0396]], "relaxed_in": "r²SCAN+rVV10", "starting_structure": "a calculated one from the Alexandria database"}, "values": {"band_gap_eV": 0.0}, "ground_state": {"method": "r²SCAN+rVV10", "program": "dft", "energy_above_hull_meV_per_atom": 26, "band_gap_eV": 0.0, "magnetic_order": "ferromagnetic"}, "notes_on_the_results": {"notes": ["It isn't counted as a half-metal in HSE06: the minority spin has a gap of 0.46 eV, but the Fermi level lies at or beyond its lower edge."]}, "run_times": {"this_property": ["HSE06 single point with band energies, 2 runs (6 atoms, 135 k-points, bands at 8 k-points, spin-polarised): 43 to 48 s each on 16 vCPUs (AMD EPYC).", "PBEsol+U single point, 6 runs (6 atoms, 30 k-points, spin-polarised): 6 to 8 s each on 4 vCPUs (AMD EPYC), summing to 42 s.", "PBEsol+U search for the lowest filling of the orbitals (6 atoms, 30 k-points, spin-polarised, light settings): 6 s on 4 vCPUs (AMD EPYC).", "Together these used 27 vCPU-minutes."]}}